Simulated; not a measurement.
{"formula": "LaScPt2Zn", "space_group": "I-4m2", "property": "Bader charges", "method": {"name": "r²SCAN, with Bader's analysis of the density", "program": "our DFT code", "known_error": "In our tests on over 100 crystals, our DFT code's and VASP's mean charges of an element differed by 0.01 e in the median, and by about 0.3 e at most, in perchlorates, where our DFT code's match a calculation with all the electrons."}, "notes": ["A Bader charge is not an oxidation state: in a salt it's usually smaller, and in an alloy it also counts how the atoms share the space.", "Our own script averages the atoms' charges, and gives any maximum of the density on a bond between two like atoms of a non-metal or metalloid to those atoms.", "Electrons between the atoms, as in an electride, count as an atom's unless the density has a maximum there.", "The values leave out spin–orbit coupling."], "values": {"mean_charges_e": {"La": 1.61, "Sc": 1.58, "Pt": -1.61, "Zn": 0.04}, "mean_basin_volumes_Å3": {"La": 21.6, "Sc": 11.1, "Pt": 27.5, "Zn": 16.4}}, "structure": {"cell": {"a": 4.094, "c": 12.432}, "sites": [["La", "2a", 0, 0, 0], ["Sc", "2c", 0, 0.5, 0.25], ["Pt", "4e", 0, 0, 0.3894], ["Zn", "2d", 0, 0.5, 0.75]], "relaxed_in": "r²SCAN", "starting_structure": "a calculated one from the Alexandria database"}, "ground_state": {"method": "r²SCAN", "program": "our DFT code", "energy_above_hull_meV_per_atom": 45, "magnetic_order": "none"}, "run_times": {"this_property": ["Our DFT code, r²SCAN single point with Bader charges (5 atoms, 864 k-points): 23 s on 4 vCPUs (AMD EPYC)."]}}